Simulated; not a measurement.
{"formula": "RbY(SeO3)Cl2", "space_group": "P-1", "property": "band gap", "method": {"name": "HSE06, without phonons or spin–orbit coupling, but for the values that name the coupling", "program": "dft"}, "notes": ["Coordinates of k are in the reciprocal axes of the conventional cell."], "values": {"band_gap_eV": 5.94, "gap_type": "indirect", "valence_top_at": "zone-boundary point k = (0, 0.5, 0)", "conduction_bottom_at": "zone-boundary point k = (0.5, 0, 0.5)", "least_direct_gap_eV": 6.03, "least_direct_gap_at": "zone-boundary point k = (0, 0.5, 0)", "band_gap_with_spin_orbit_eV": 5.93}, "structure": {"cell": {"a": 6.585, "b": 6.991, "c": 8.833, "alpha": 80.98, "beta": 74.71, "gamma": 88.88}, "sites": [["Rb", "2i", 0.2349, 0.2188, 0.3847], ["Y", "2i", 0.1399, 0.7529, 0.9804], ["Se", "2i", 0.3689, 0.2601, 0.9117], ["Cl", "2i", 0.1048, 0.6875, 0.2889], ["Cl", "2i", 0.2438, 0.8293, 0.6654], ["O", "2i", 0.1829, 0.0765, 0.985], ["O", "2i", 0.1858, 0.4301, 0.9708], ["O", "2i", 0.4969, 0.7592, 0.9499]], "relaxed_in": "r²SCAN", "starting_structure": "a calculated one from the Materials Cloud three-dimensional crystals database, as copied in the data set Massive Atomic Diversity"}, "ground_state": {"method": "r²SCAN", "program": "dft", "energy_above_hull_meV_per_atom": 0, "band_gap_eV": 4.93, "magnetic_order": "none"}, "notes_on_the_results": {"notes": ["The gap with spin–orbit coupling is HSE06's, less the 0.01 eV that the coupling takes from the gap in r²SCAN on this structure."], "on_the_method": {"known_error": "In our tests on crystals other than halides to which it gave 4 to 6 eV, HSE06 missed 14 measured band gaps by 0.4 eV on average, nearly always too narrow, and 28 edges of absorption by as much, either way."}}, "run_times": {"this_property": ["HSE06 single point with band energies (16 atoms, 18 k-points, bands at 9 k-points): 24 s on 16 vCPUs (AMD EPYC).", "r²SCAN+SOC single point with band energies (16 atoms, 30 k-points, with a search for the band edges over many further k-points): 17 s on 16 vCPUs (AMD EPYC).", "Together these used 11 vCPU-minutes.", "Of these, the runs added for a study of the band edges with spin–orbit coupling (methods run: r²SCAN+SOC) used 4.5 vCPU-minutes.", "A calculation may also rest on runs that weren't added for it."]}}